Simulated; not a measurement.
{"formula": "YScCu2", "space_group": "Amm2", "property": "optical response and colour of a metal", "method": {"name": "r²SCAN", "program": "dft", "known_error": "In our tests on 21 metals, its reflectance near 633 nm missed the measured one by 4 percentage points in the median, but by 19 to 28 in copper, TiN and AuAl₂, and in an earlier test by 38 in VN."}, "notes": ["The spectrum is that of independent particles, without local fields or spin–orbit coupling. The free electrons' damping isn't calculated, but taken as 0.1 eV. The transitions between bands are smeared by 0.1 eV, and their lifetimes, which would smooth peaks and dips, are left out.", "A reflectance is a flat surface's at normal incidence, and the colour is that of its mirror reflection in daylight. They and ε are means over polarisations. The film is free-standing and has that mean ε, and the sunlight is AM1.5G. The sphere is far smaller than the wavelength, and a value for a range is a mean over photon energy. The dip is the lowest clear local minimum from 390 to 750 nm, and its place is only rough.", "r²SCAN puts the filled d bands of Cu too high, so any transitions from them begin too low, in a true metal by some tenths of an eV.", "The lowest plasmon is taken as the first energy at which ε₁ rises through zero with an ε₂ under 2, or under 5 if that zero is sharp. The strongest peak of energy loss can lie far higher. Over 8 eV ε₁ often grazes zero, so the plasmon can be many eV wide, and another zero could have counted. Its energy hasn't been tested against measurement."], "caution": "The crystal's structure or ground state is in some doubt; see the notes after the results.", "values": {"unscreened_plasma_energy_of_free_electrons_eV": 3.57, "least_unscreened_plasma_energy_over_polarisations_eV": 3.12, "polarisation_of_plasmon_and_onset": "along b", "lowest_plasmon_eV": 12.78, "interband_onset_eV": null, "reflectance_percent": {"450 nm": 43, "550 nm": 53, "633 nm": 63, "650 nm": 64}, "permittivity_at_633_nm": {"ε1": -9.9, "ε2": 11}, "dip_in_reflectance": {"wavelength_nm": 420, "reflectance_percent": 38}, "interband_ε2": {"0.5 eV": 96, "0.75 eV": 48, "1 eV": 34, "1.25 eV": 32, "1.5 eV": 22, "2 eV": 10, "3 eV": 8.4, "5 eV": 5.2}, "plasmonic_quality_−ε1/ε2_at_633_nm": 0.88, "colour_CIELAB": {"L*": 79, "a*": 3, "b*": 13, "C*": 13}, "sunlight_absorbed_by_an_opaque_piece_percent": 39, "daylight_through_a_10_nm_film_percent": 44, "width_of_hyperbolic_range_eV": 0.0, "absorption_of_a_small_sphere_in_water_um2_per_um3": {"400 to 700 nm": 26, "700 to 1350 nm": 5.7}, "mean_interband_ε2_from_800_to_2500_nm": 41}, "structure": {"cell": {"a": 4.367, "b": 3.561, "c": 10.085}, "sites": [["Y", "2a", 0, 0, 0], ["Sc", "2b", 0.5, 0, 0.2802], ["Cu", "2a", 0, 0, 0.7185], ["Cu", "2b", 0.5, 0, 0.5761]], "relaxed_in": "r²SCAN", "starting_structure": "a calculated one from the Alexandria database"}, "ground_state": {"method": "r²SCAN", "program": "dft", "energy_above_hull_meV_per_atom": 46, "magnetic_order": "none"}, "notes_on_the_results": {"notes": ["The free electrons' plasma energy is 3.57 eV (3.6 along a, 4.0 along b and 3.1 along c). The plasmon is given for light polarised along b, where the crystal conducts best. That polarisation's ε₁ first rises through zero at 2.87 eV, but with an ε₂ of 5.9 that is too damped to count as a plasmon. The lowest zero that is sharp, or has little loss, is the plasmon at 12.78 eV.", "For light polarised along b, the ε₂ of the transitions between bands is already over 1 at 0.3 eV, the lowest energy that is looked at, so no onset is given. A clear window, in which it stays under 1 just above the plasmon, is looked for only where the plasmon lies under 5 eV.", "At 633 nm, by axis, ε is −2.6 + 7.5i along a, −10 + 13i along b and −17 + 13i along c. Depending on the polarisation, it reflects 46% along a, 66% along b and 76% along c, a contrast of 30 points.", "The absorption of a small sphere of it in water has no strong, clear peak between 0.5 and 5 eV, but rises to 85 μm² per μm³ by 5 eV. The sphere's plasmon needs ε₁ near −3.5 and a small ε₂.", "From 2.10 eV to 3.78 eV, ε₁ is negative for one polarisation and positive for another, and that is the widest of several such stretches. But to count as hyperbolic it has to be larger in size than ε₂ in both, and no such range is 0.05 eV wide. Within that stretch it comes nearest at 2.40 eV, where ε is 3.6 + 8.3i along a, −5.6 + 7.3i along b and −5.7 + 8.0i along c.", "The remaining notes are on the crystal's structure and ground state.", "Another structure of this formula, one from Alexandria in space group P4/mmm, lies 27 meV per atom below the crystal."]}, "run_times": {"this_property": ["r²SCAN single point with independent-particle optics (4 atoms, 756 k-points, 378-point k-mesh for the optics, 66 bands, k·p interpolation between the k-points): 56 s on 4 vCPUs (Intel Xeon)."]}}